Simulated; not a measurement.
{"formula": "MgCd2Te3", "space_group": "Cc", "property": "Pockels effect", "method": {"name": "r²SCAN perturbation theory for χ⁽²⁾, the Raman tensors and the Born charges, and r²SCAN+rVV10 finite displacements for the vibrations at Γ, in a clamped cell at 0 K and at low optical frequency", "program": "The DFT code, with our own scripts for combining those by Veithen, Gonze and Ghosez's formula", "known_error": "In our tests on ten bulk crystals with gaps over 1.5 eV in r²SCAN, a main entry was typically 16% from the measured one and 0.6 to 1.3 times it, but three or four times off against films of AlN and GaN, and other entries were rougher."}, "notes": ["r is in Voigt's notation, with x along a, y along b and z normal to both. Symmetry gives the entries that aren't listed, and all change sign in the inverted crystal.", "Each largest value is over all polarisations of the light and directions of the field. The field's sense, which isn't given, is the one that makes r positive, and its parts' signs follow that.", "A field E changes the refractive index n by −n³rE/2.", "The electrons' and the ions' parts are given for the six largest entries only.", "The values leave out spin–orbit coupling.", "The remaining notes are on the crystal's structure and ground state.", "The gap in r²SCAN+rVV10 is typically 20 to 30% too narrow, by our tests.", "With spin–orbit coupling a gap in r²SCAN+rVV10 is usually too narrow, so it needn't be nearer the real one than the gap without."], "structure": {"cell": {"a": 7.946, "b": 13.766, "c": 7.953, "beta": 109.47}, "sites": [["Mg", "4a", 0, 0.0829, 0], ["Cd", "4a", 0.0007, 0.2493, 0.5018], ["Cd", "4a", 0.0013, 0.4166, 0.0012], ["Te", "4a", 0.3715, 0.0836, 0.1244], ["Te", "4a", 0.3776, 0.2522, 0.6251], ["Te", "4a", 0.3784, 0.4189, 0.1291]], "relaxed_in": "r²SCAN+rVV10", "starting_structure": "a calculated one from the Alexandria database"}, "values": {"largest_r_pm_per_V": 5.15, "largest_n3r_pm_per_V": 84.4, "largest_n3r_over_the_permittivity_along_the_field_pm_per_V": 9.16, "of_the_largest_r": {"light_polarised": "at θ = 1° from z and φ = 0° from x", "field": "at θ = 1° from z and φ = 180° from x", "electrons_part_pm_per_V": 4.28, "ions_part_pm_per_V": 0.87, "clamped_permittivity_along_the_field": 9.21, "vibrations_that_give_most": [{"frequency_cm-1": 47, "part_pm_per_V": 0.37, "kinetic_energy": "55% on Te and 38% on Cd"}, {"frequency_cm-1": 141, "part_pm_per_V": 0.24, "kinetic_energy": "53% on Te and 47% on Cd"}, {"frequency_cm-1": 63, "part_pm_per_V": 0.13, "kinetic_energy": "62% on Te and 29% on Cd"}]}, "r_pm_per_V": {"r33": 5.15, "r21": 3.57, "r62": 3.5, "r11": -3.4, "r23": -2.5, "r42": -2.46, "r51": -2.45, "r13": -2.39, "r31": -0.07, "r53": 0.02}, "electrons_parts_pm_per_V": {"r33": 4.28, "r21": 2.98, "r62": 2.98, "r11": -2.93, "r23": -2.12, "r42": -2.11}, "ions_parts_pm_per_V": {"r33": 0.86, "r21": 0.59, "r62": 0.52, "r11": -0.46, "r23": -0.39, "r42": -0.35}, "refractive_indices_for_light_polarised": {"at θ = 84° from z and φ = 180° from x": 2.536, "along b": 2.536, "at θ = 6° from z and φ = 0° from x": 2.54}}, "ground_state": {"method": "r²SCAN+rVV10", "program": "dft", "energy_above_hull_meV_per_atom": 2, "magnetic_order": "none"}, "notes_on_the_results": {"notes": ["The electrons' response keeps r²SCAN's own gap, which is about 1.8 eV on its k-mesh, though a mesh can miss the band edges. The cell is clamped, as above its acoustic resonances, so the part that a piezoelectric strain adds is left out.", "The product n³r is largest for about the same light and field as r.", "The ratio of n³r to the clamped permittivity along the field is largest for about the same light and field as r."]}, "run_times": {"this_property": ["r²SCAN DFPT Raman tensors and χ⁽²⁾ with their ground state (12 atoms, 3×3×3 k-mesh, 6×6×6 k-mesh for the density and further k-points of its own for the field's response): 17 min on 16 vCPUs (AMD EPYC).", "r²SCAN+rVV10 finite-difference Γ-point phonons with their ground state (12 atoms, 36 k-points): 8.2 min on 4 vCPUs (Intel Xeon 6975P-C).", "r²SCAN DFPT permittivity and Born charges with their ground state (12 atoms, 36 k-points, 180-point k-mesh for the density and further k-points of its own for the field's response): 9 s on one H100 GPU.", "Together these used 5.1 vCPU-hours and 9 s of an H100."]}}